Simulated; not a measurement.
{"step": "Ru(acac)3* → Ru(CH3C(O)CHC(CH2)O)(acac)2* + H*", "covered_by": "NH*, 10 in the cell, or 5.9 a nm²", "abbreviations": {"acac": "acetylacetonate, C5H7O2"}, "face": "Ru(10-15)", "about": "Part of a network of reactions for the thermal atomic layer deposition of Ru on itself. The slab was cut from the crystal at rev-vdW-DF2's lattice (a = 2.711, c = 4.276 Å), and is 7.2 Å thick, with its lowest 50% of atoms held. It has narrow (0001) terraces, between steps of both close-packed sorts. In rev-vdW-DF2's tests of this slab with Cl, CO and an adatom, a finer k-mesh than the energies' moved an energy of adsorption by up to 0.01 eV (0.6%), a wider cell (where the site was the same) by 0.01 eV (0.6%), and more held layers by 0.13 eV (7.0%), where the percentages are of those energies' mean size.", "method": "Plane-wave PAW DFT in our DFT code. rev-vdW-DF2 made the structures and vibrations, from starts that learned potentials proposed, and r²SCAN+rVV10, optB88-vdW and RPBE are single points on those structures. optB88-vdW is close kin to rev-vdW-DF2, so their agreement shows little. RPBE has no dispersion, so it binds large fragments too weakly, to the slab and to each other. A star marks what is adsorbed. Energies are electronic, with no zero-point energy unless they say so. PET-MAD ran with D3 dispersion. The slab is Ru100, with its lowest 50 atoms held, in a cell of 1.69 nm² by 27.5 Å, with a dipole correction. Its k-mesh is 2×2 shifted for structures and 2×2 shifted for energies, which are extrapolated from a Gaussian smearing of 0.2 eV. Each energy had a search for lower electronic states. rev-vdW-DF2's also tested for a magnet, and the other methods have spin only where it found one. In a bond or a structure the slab's atoms are marked (s) and the layer's (l), and z is from the slab's highest atom under the layer alone. Atoms count as bonded within 1.22 times the sum of their covalent radii plus 0.1 Å, and hollows of different stacking aren't told apart. Wavenumbers are with the slab held still, so by the reduced mass the stretch of a bond to one of its atoms is too low, by up to about half where that atom is much the lighter. The layer is held still too, so the stretch of a heavy atom's bond to one of its light atoms can be several times too low. The layer's copies are spectators, and whatever the equation names is added to them. Every structure has that same count, which stay whole on the slab but are arranged anew, and its energy is taken against the layer alone, as its own search arranged it, which needn't be the lowest way. What is added can squeeze the spectators into the rest of a small cell, which can cost more than on a wide face at this coverage. Only a metal atom that is added, bare or in a complex, may bond to spectators, and not if one of its ligands is their like. Any other bond to one counts as another species, and so as another step. Whether such a layer would form, or last at a process's temperature, isn't tested here. Each reactant and product is at its lowest found, in a cell of its own with the whole layer. But Ru(acac)3* was sought by landing the free molecule, so a lower form may lie behind a barrier. A path may pass through such a form, and the values still count from the given one.", "the_layer_alone_in_rev-vdW-DF2": {"copies_by_their_bonds": {"N to 3 Ru": 8, "N to 4 Ru": 2}}, "search": "The learned potential PET-MAD began 18 scans and 40 guesses with the bonds half made, tried tops in 64 further arrangements of the spectators, and refined the lowest. DFT tried 2 of its lowest paths, and a lower one may exist. Moves between sites, of the spectators too, are taken to be faster than the step.", "known_errors": ["Against 15 barriers of small molecules on Ru, Rh, Ir and NiAl, derived from measurements (three are those of functionals that match molecular beams, one of them RPBE), the mean absolute error was 0.41 eV (46% of the mean size) in rev-vdW-DF2, 0.50 (55%) in r²SCAN+rVV10, 0.35 (39%) in optB88-vdW and 0.16 (18%) in RPBE. On average rev-vdW-DF2 put the 7 from the gas 0.56 eV (77%) too low, the 5 splittings on the surface 0.29 eV (31%) too low and the 3 recombinations 0.28 eV (22%) too high. In rev-vdW-DF2, 29 differences between them of over 0.2 eV (0.87 on average) were 58% off, and 86% had the right sign. So rev-vdW-DF2 missed our pass mark (0.2 eV and 25%, with differences under 50% off and 85% right in sign). RPBE met it. Trends between faces are barely tested. No measured case had a halogen, a precursor or a large ligand, or was on Mo or a silicide.", "In all 26 whole reactions that were checked against tabulated enthalpies (of metal halides, carbonyls and RuO₄), all four methods put the way from the gaseous precursor to the film too far uphill, by a mean 1.6 to 1.9 eV a molecule (47% to 57% of the mean size). Their spread doesn't show this error, and how it's shared among the steps is unknown.", "That check is of clean faces. Among spectators only two values were checked, water's binding among O on Ru and CO's barrier to burning among O on Rh (with 0.44 of a layer, against the measured 0.5), and the mean absolute error was 0.18 eV (20% of the mean size) in rev-vdW-DF2, 0.33 (37%) in r²SCAN+rVV10, 0.18 (21%) in optB88-vdW and 0.27 (30%) in RPBE. These are too few for a pass.", "A lower arrangement may exist. A fragment that is no step's reactant has seldom had such a start.", "Of 161 random states and tops on covered faces, a search twice as long from another seed found one lower by over 0.1 eV for 29 (18%), by 1.12 eV at most, and only a higher one for 25. It found one for 1 of the 2 that had none.", "In 14 random cases with no spin in the narrower cells, VASP's r²SCAN+rVV10 gave the saddles' heights over their two ends within 0.008 eV of this program's on average (1.0% of their mean size), and 0.04 eV at worst."], "outcome": "The top is a saddle that was converged on DFT's forces, with a negative curvature along its mode. DFT relaxations from its two sides gave the structures before and after it. Those could stop at 0.05 eV/Å, so either may be a shelf and no true minimum.", "top_above_the_reactants_eV": {"covered": {"rev-vdW-DF2": 0.47, "r²SCAN+rVV10": 0.43, "optB88-vdW": 0.65, "RPBE": 0.8, "range": "0.37 eV, 63% of their mean size (0.22 eV without RPBE)"}, "clean": {"rev-vdW-DF2": 0.45, "r²SCAN+rVV10": 0.45, "optB88-vdW": 0.56, "RPBE": 0.73}}, "top_above_the_free_molecule_eV": {"covered": {"rev-vdW-DF2": -2.04, "r²SCAN+rVV10": -2.69, "optB88-vdW": -1.97, "RPBE": 3.11, "range": "5.80 eV, 236% of their mean size (0.72 eV without RPBE)", "signs": "differ, but only by RPBE's"}, "clean": {"rev-vdW-DF2": -5.15, "r²SCAN+rVV10": -5.98, "optB88-vdW": -5.07, "RPBE": -0.71}}, "rise_of_the_top_from_the_clean_face_eV": {"rev-vdW-DF2": 3.1, "r²SCAN+rVV10": 3.29, "optB88-vdW": 3.1, "RPBE": 3.82, "range": "0.72 eV, 22% of their mean size (0.19 eV without RPBE)", "signs": "agree"}, "entrance": "PET-MAD pressed the molecule through the layer onto the slab and lifted it off in several ways, and DFT relaxed only the highest point of the lowest one or two, with the height of its centre held and springs that keep its bonds from stretching far, which can raise it. A point whose layer then moved by over 0.8 Å is passed over, so the easiest way in may be lower. It lay 3.4 Å from the slab, and at -0.49 eV against the free molecule in rev-vdW-DF2. So no clear barrier over the gas was seen, but the potential may hide one further in.", "rates": {"about": "By transition-state theory, at kT/h over the highest in free energy of the top and the two sides, with no tunnelling, diffusion or count of equivalent paths. Where two fragments meet, a constant is per site, and is to be multiplied by both coverages. The adsorbate's atoms vibrate harmonically on a rigid slab, with imaginary modes and those under 50 cm⁻¹ raised to that, which understates the entropy of what is loosely bound. They leave out the layer's own vibrations and the entropy of its arrangements. The products apart have no energy here, so no rise to them is counted.", "°C": [200, 300, 400], "forward": {"rev-vdW-DF2_zero_point_change_to_the_top_eV": -0.16, "rev-vdW-DF2_prefactor_over_the_top_at_300_°C_per_s": "1.6e+12", "log10_rate_constant_per_s": {"rev-vdW-DF2": [8.8, 9.4, 9.9], "r²SCAN+rVV10": [9.3, 9.8, 10.2], "optB88-vdW": [6.9, 7.9, 8.6], "RPBE": [5.3, 6.5, 7.4], "range": [4.0, 3.3, 2.8], "range_without_RPBE": [2.4, 1.9, 1.6]}}, "from_the_gas": {"about": "Of an ideal gas that is trapped at every collision, and then either leaves or takes this step, on 15 sites a nm². It assumes a free way to where the path begins, which may be a ready hole in the layer, so the real chance may be orders of magnitude lower.", "collisions_per_site_and_s_at_10_Pa": [4000.0, 3700.0, 3400.0], "log10_chance_per_collision_if_the_way_in_is_free": {"rev-vdW-DF2": [0.0, 0.0, 0.0], "r²SCAN+rVV10": [0.0, 0.0, 0.0], "optB88-vdW": [0.0, 0.0, 0.0], "RPBE": [-42.6, -37.1, -33.2], "range": [42.6, 37.1, 33.2], "range_without_RPBE": [0.0, 0.0, 0.0]}}}, "in_rev-vdW-DF2": {"apart": {"Ru(acac)3*": "Ru to 2 Ru; O to 1 Ru (×5); C to 1 Ru (×5)"}, "along_the_path": {"before": {"eV_against_the_top_on_the_structures_mesh": -0.48, "parting_C39–H42_Å": 1.11, "bonded": "Ru to 2 Ru; O to 1 Ru (×5); C to 1 Ru (×5)"}, "top": {"eV_against_the_top_on_the_structures_mesh": 0.0, "parting_C39–H42_Å": 1.44, "bonded": "Ru to 2 Ru; O to 1 Ru (×5); C to 1 Ru (×7); H to 1 Ru"}, "after": {"eV_against_the_top_on_the_structures_mesh": -0.44, "parting_C39–H42_Å": 2.22, "bonded": "Ru to 2 Ru; O to 1 Ru (×5); C to 1 Ru (×5); H to 4 Ru"}}, "at_the_top": {"bonds_to_the_slab_Å": {"Ru1–Ru(s)": [2.56, 2.73], "O15–Ru(s)": [2.12], "C20–Ru(s)": [2.27], "O21–Ru(s)": [2.22], "C22–Ru(s)": [2.23], "C24–Ru(s)": [2.11], "O29–Ru(s)": [2.12], "C34–Ru(s)": [2.44], "O35–Ru(s)": [2.15], "C36–Ru(s)": [2.19], "C38–Ru(s)": [2.52], "C39–Ru(s)": [2.37], "H42–Ru(s)": [1.77], "O43–Ru(s)": [2.24]}, "own_bonds_Å": {"C2–C6": 1.51, "Ru1–O7": 2.11, "C6–O7": 1.28, "C6–C8": 1.41, "C8–C10": 1.39, "C10–C11": 1.5, "Ru1–O15": 2.02, "C10–O15": 1.3, "C16–C20": 1.51, "Ru1–O21": 2.04, "C20–O21": 1.37, "C20–C22": 1.44, "C22–C24": 1.46, "C24–C25": 1.51, "Ru1–O29": 2.07, "C24–O29": 1.36, "C30–C34": 1.5, "C34–O35": 1.31, "C34–C36": 1.44, "C36–C38": 1.47, "C38–C39": 1.45, "Ru1–O43": 2.09, "C38–O43": 1.33}, "bader_charge_e": -1.61, "bader_charges_e": {"Ru1": 1.14, "C2": 0.02, "C6": 0.78, "O7": -1.09, "C8": -0.04, "C10": 0.67, "C11": 0.02, "O15": -1.09, "C16": 0.03, "C20": 0.48, "O21": -1.04, "C22": -0.11, "C24": 0.48, "C25": 0.03, "O29": -1.03, "C30": 0.01, "C34": 0.66, "O35": -1.08, "C36": -0.14, "C38": 0.57, "C39": -0.14, "O43": -1.06}, "work_function_eV": {"the_layer_alone": 3.76, "with_it": 3.12}, "wavenumbers_cm-1": "829i 23 48 81 90 94 104 113 120 129 139 145 161 169 176 196 197 206 213 217 222 227 234 240 248 249 263 268 271 278 285 300 310 330 355 370 387 401 414 432 443 451 465 487 489 510 530 542 569 587 592 627 646 660 665 737 765 807 843 864 869 885 901 923 934 945 977 989 992 999 1002 1003 1008 1011 1012 1039 1073 1085 1131 1170 1189 1245 1249 1251 1272 1282 1321 1331 1332 1334 1343 1344 1377 1380 1397 1399 1416 1419 1421 1421 1422 1422 1432 1439 1443 1445 1469 1484 1525 2881 2914 2918 2922 2944 2954 2970 2976 2983 2986 2999 3002 3007 3009 3019 3040 3041 3052 3075 3103", "to_the_nearest_spectators_Å": ["H17–H(l) 2.05", "H17–H(l) 2.06", "H14–H(l) 2.12"], "structure_Å": "Ru1 0.00 0.00 1.46; C2 0.38 0.07 5.83; H3 -0.12 -0.49 6.63; H4 0.19 1.15 5.98; H5 1.46 -0.08 5.90; C6 -0.10 -0.33 4.46; O7 0.46 0.29 3.49; C8 -1.10 -1.32 4.34; H9 -1.49 -1.74 5.27; C10 -1.65 -1.84 3.17; C11 -2.69 -2.92 3.23; H12 -3.53 -2.67 2.56; H13 -3.07 -3.05 4.25; H14 -2.26 -3.88 2.89; O15 -1.29 -1.47 1.98; C16 3.35 -2.28 2.32; H17 3.39 -3.15 1.64; H18 4.36 -2.09 2.72; H19 2.68 -2.52 3.16; C20 2.81 -1.07 1.58; O21 1.53 -1.31 1.14; C22 3.26 0.22 2.01; H23 4.08 0.20 2.73; C24 2.55 1.49 1.99; C25 2.75 2.45 3.14; H26 3.82 2.55 3.39; H27 2.35 3.44 2.89; H28 2.23 2.06 4.03; O29 1.35 1.57 1.36; C30 -5.69 2.01 2.68; H31 -5.61 1.46 3.63; H32 -6.56 1.61 2.13; H33 -5.86 3.08 2.92; C34 -4.43 1.80 1.89; O35 -4.23 0.58 1.46; C36 -3.41 2.81 1.85; H37 -3.56 3.75 2.39; C38 -2.02 2.42 1.54; C39 -1.00 3.43 1.35; H40 -0.03 3.11 1.75; H41 -1.31 4.44 1.62; H42 -0.41 3.80 0.09; O43 -1.73 1.14 1.72; Ru(s) -0.30 0.55 -1.02; Ru(s) -1.48 -1.67 -0.13; Ru(s) 4.20 -0.18 0.03; Ru(s) 1.01 -1.79 -0.96; Ru(s) 2.85 2.27 0.05; Ru(s) -4.20 3.07 -0.17; Ru(s) -2.84 0.70 -0.18; Ru(s) -1.58 2.91 -0.89; H(l) 4.27 -4.85 0.93; H(l) 1.77 -4.42 1.67; H(l) -2.77 -3.91 0.84"}}, "notes": ["In RPBE the reactant lies above the free molecule at this structure, so barriers and rates from that state mean little there."], "run_times": ["a search for a fragment's layers with the learned potential PET-MAD (170 atoms): 4,888 s on 16 vCPUs (AMD EPYC).", "anneals by molecular dynamics, and relaxations with a learned potential, and not DFT (120 atoms): 128 s on one shared H100.", "relaxations with a learned potential, and not DFT (120 atoms): 1 s on one shared H100.", "rev-vdW-DF2 relaxation of a slab in our DFT code, 5 runs (120 atoms): 234 to 548 s each on 16 vCPUs (AMD EPYC, Intel Xeon).", "rev-vdW-DF2 single point on a slab in our DFT code, with a search for lower electronic states, 4 runs (120 to 163 atoms): 82 to 1,223 s each on 16 vCPUs (AMD EPYC).", "a search for a fragment's poses with the learned potential PET-MAD (143 atoms): 3,993 s on 16 vCPUs (Intel Xeon).", "a search for a step's saddles with the learned potential PET-MAD, 2 runs (143 to 163 atoms): 1,487 to 2,333 s each on 16 vCPUs (Intel Xeon).", "a search for a fragment's poses among spectators with the learned potential PET-MAD (163 atoms): 2,167 s on 16 vCPUs (Intel Xeon).", "rev-vdW-DF2 search for a saddle and its ends in our DFT code, with the learned potential PET-MAD choosing the steps (163 atoms): 6,039 s on 16 vCPUs (Intel Xeon).", "r²SCAN+rVV10 single point on a slab in our DFT code, with a search for lower electronic states, 2 runs (120 to 163 atoms): 334 to 445 s each on 16 vCPUs (AMD EPYC).", "optB88-vdW single point on a slab in our DFT code, with a search for lower electronic states, 2 runs (120 to 163 atoms): 61 to 165 s each on 16 vCPUs (AMD EPYC).", "RPBE single point on a slab in our DFT code, with a search for lower electronic states, 2 runs (120 to 163 atoms): 97 to 263 s each on 16 vCPUs (AMD EPYC, Intel Xeon).", "rev-vdW-DF2 force constants of an adsorbate by finite differences in our DFT code, 8 runs (163 atoms): 1,991 to 5,139 s each on 16 vCPUs (Intel Xeon)."]}